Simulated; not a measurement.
{"formula": "Hf2GaBi3", "space_group": "P-4m2", "property": "optical response and colour of a metal", "method": {"name": "r²SCAN", "program": "dft", "known_error": "In our tests on 21 metals, its reflectance near 633 nm missed the measured one by 4 percentage points in the median, but by 19 to 28 in copper, TiN and AuAl₂, and in an earlier test by 38 in VN."}, "notes": ["The spectrum is that of independent particles, without local fields or spin–orbit coupling. The free electrons' damping isn't calculated, but taken as 0.1 eV. The transitions between bands are smeared by 0.1 eV, and their lifetimes, which would smooth peaks and dips, are left out.", "A reflectance is a flat surface's at normal incidence, and the colour is that of its mirror reflection in daylight. They and ε are means over polarisations. The film is free-standing and has that mean ε, and the sunlight is AM1.5G. The sphere is far smaller than the wavelength, and a value for a range is a mean over photon energy. The dip is the lowest clear local minimum from 390 to 750 nm, and its place is only rough.", "The lowest plasmon is taken as the first energy at which ε₁ rises through zero with an ε₂ under 2, or under 5 if that zero is sharp. The strongest peak of energy loss can lie far higher. Over 8 eV ε₁ often grazes zero, so the plasmon can be many eV wide, and another zero could have counted. Its energy hasn't been tested against measurement."], "structure": {"cell": {"a": 4.044, "c": 8.834}, "sites": [["Hf", "2g", 0, 0.5, 0.2583], ["Ga", "1a", 0, 0, 0], ["Bi", "1b", 0.5, 0.5, 0], ["Bi", "2g", 0, 0.5, 0.6193]], "relaxed_in": "r²SCAN", "starting_structure": "a calculated one from the Alexandria database"}, "values": {"unscreened_plasma_energy_of_free_electrons_eV": 3.92, "least_unscreened_plasma_energy_over_polarisations_eV": 2.52, "polarisation_of_plasmon_and_onset": "across c", "lowest_plasmon_eV": 14.68, "interband_onset_eV": null, "reflectance_percent": {"450 nm": 50, "550 nm": 51, "633 nm": 48, "650 nm": 48}, "permittivity_at_633_nm": {"ε1": 10, "ε2": 18}, "dip_in_reflectance": {"wavelength_nm": 620, "reflectance_percent": 48}, "interband_ε2": {"0.5 eV": 51, "0.75 eV": 32, "1 eV": 28, "1.25 eV": 18, "1.5 eV": 19, "2 eV": 18, "3 eV": 22, "5 eV": 11}, "colour_CIELAB": {"L*": 76, "a*": -3, "b*": 0, "C*": 3}, "sunlight_absorbed_by_an_opaque_piece_percent": 47, "daylight_through_a_10_nm_film_percent": 20, "width_of_hyperbolic_range_eV": 0.0, "absorption_of_a_small_sphere_in_water_um2_per_um3": {"400 to 700 nm": 9.6, "700 to 1350 nm": 5.3}, "mean_interband_ε2_from_800_to_2500_nm": 27}, "ground_state": {"method": "r²SCAN", "program": "dft", "energy_above_hull_meV_per_atom": 85, "magnetic_order": "none"}, "notes_on_the_results": {"notes": ["The free electrons' plasma energy is 3.92 eV (4.5 across c and 2.5 along c). The plasmon is given for light polarised across c, where the crystal conducts best. That polarisation's ε₁ first rises through zero at 1.30 eV, but with an ε₂ of 19 that is too damped to count as a plasmon. The lowest zero that is sharp, or has little loss, is the plasmon at 14.68 eV.", "Up to 8 eV, the mean ε₂ of the transitions between bands has a local peak of 24 at 3.3 eV. For light polarised across c, the ε₂ of the transitions between bands is already over 1 at 0.3 eV, the lowest energy that is looked at, so no onset is given. A clear window, in which it stays under 1 just above the plasmon, is looked for only where the plasmon lies under 5 eV.", "At 633 nm, depending on the polarisation, it reflects 49% across c and 46% along c, a contrast of 3 points.", "The absorption of a small sphere of it in water has no strong, clear peak between 0.5 and 5 eV, but rises to 40 μm² per μm³ by 5 eV. The sphere's plasmon needs ε₁ near −3.5 and a small ε₂.", "From 0.51 eV to 1.29 eV, ε₁ is negative for one polarisation and positive for another, and that is the widest of several such stretches. But to count as hyperbolic it has to be larger in size than ε₂ in both, and no such range is 0.05 eV wide. Within that stretch it comes nearest at 0.88 eV, where ε is −7.9 + 33i across c and 6.5 + 27i along c.", "The remaining notes are on the crystal's structure and ground state.", "Spin–orbit coupling takes the ground state's density of states at the Fermi level from 0.41 to 0.32 per eV per atom."]}, "run_times": {"this_property": ["r²SCAN single point with independent-particle optics (6 atoms, 432 k-points, 107 bands, k·p interpolation between the k-points): 60 s on 4 vCPUs (AMD EPYC)."]}}